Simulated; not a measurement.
{"formula": "Ga4AsP3", "space_group": "P-43m", "property": "lattice thermal conductivity", "of": {"temperature_K": 300}, "method": {"name": "the phonons' Boltzmann equation with three-phonon, four-phonon and isotope scattering, and wave-like tunnelling between branches, on forces from r²SCAN", "program": "The DFT code, phono3py 4.13 and FourPhonon 1.3, with our own scripts for the force constants", "known_error": "In our test of r²SCAN near 300 K on 44 crystals that are bonded in three dimensions, it lay typically 13% above single crystals' measured values and 50% above polycrystals', and one in ten was off by a factor of 2."}, "notes": ["The conductivity is the ordered model's. Scattering by disorder is left out, so the disordered alloy's may be several times lower, above all where it mixes unlike masses.", "The conductivity is a mean over directions, for the perfect lattice as it is at 0 K, whether or not that survives to this temperature.", "The force constants were fitted to the forces in 78 randomly displaced supercells, with Born charges found by perturbation theory with r²SCAN.", "The strongest bonds set the cubic forces' share, which says little of a loosely held atom.", "The carriers' medians are weighted by the heat that each mode carries, and that of the free path needn't be the product of the other two. These medians follow whichever modes still carry the heat, so more scattering can raise them.", "Branches are counted from the lowest at each wavevector.", "The phonons' mesh has 1,331 wavevectors, and a listed mode's share of the heat is that of all its equivalent wavevectors together. The modes nearest Γ also stand for the longer waves that the mesh misses, so their shares, and those of the lowest frequencies, depend on the mesh.", "The grains' walls are taken to scatter every phonon.", "Wavevectors q are in the reciprocal axes of the conventional cell.", "The remaining notes are on the crystal's structure and ground state.", "The gap in r²SCAN is typically 20 to 30% too narrow, by our tests."], "values": {"conductivity_W_per_m_K": 50, "isotopically_pure_conductivity_W_per_m_K": 52, "conductivity_in_100_nm_grains_W_per_m_K": 14, "lattice_thermal_diffusivity_mm2_per_s": 29, "isochoric_heat_capacity_MJ_per_m3_K": 1.76, "heat_carriers": {"median_free_path_nm": 370, "median_speed_km_per_s": 3.0, "median_lifetime_ps": 130, "percent_of_heat_capacity_that_carries_half_the_heat": 1.0}, "frequency_below_which_heat_is_carried_cm-1": {"50%": 60, "90%": 114}, "percent_of_heat_by_frequency_cm-1": {"0 to 40": 24, "40 to 60": 25, "60 to 80": 24, "80 to 100": 12, "100 to 120": 6, "120 to 140": 2, "140 to 160": 2, "over 160": 5}, "percent_of_heat_by_branch": {"1": 34, "2": 23, "3": 25, "4": 2, "5": 2, "6": 3, "7 to 24": 11}, "modes_that_carry_the_most_heat": [{"branch": 1, "at": "q = (1/11, 1/11, 0)", "equivalent_wavevectors": 12, "frequency_cm-1": 22, "speed_km_per_s": 2.8, "lifetime_ps": 1200, "percent_of_heat": 6.5}, {"branch": 3, "at": "q = (1/11, 1/11, 0)", "equivalent_wavevectors": 12, "frequency_cm-1": 46, "speed_km_per_s": 5.7, "lifetime_ps": 240, "percent_of_heat": 5.4}, {"branch": 3, "at": "q = (2/11, 1/11, 0)", "equivalent_wavevectors": 24, "frequency_cm-1": 70, "speed_km_per_s": 5.3, "lifetime_ps": 140, "percent_of_heat": 4.3}, {"branch": 3, "at": "q = (1/11, 0, 0)", "equivalent_wavevectors": 6, "frequency_cm-1": 30, "speed_km_per_s": 5.5, "lifetime_ps": 340, "percent_of_heat": 4.2}, {"branch": 1, "at": "q = (2/11, 1/11, 0)", "equivalent_wavevectors": 24, "frequency_cm-1": 38, "speed_km_per_s": 3.3, "lifetime_ps": 260, "percent_of_heat": 3.2}, {"branch": 2, "at": "q = (1/11, 0, 0)", "equivalent_wavevectors": 6, "frequency_cm-1": 21, "speed_km_per_s": 3.7, "lifetime_ps": 550, "percent_of_heat": 3.1}, {"branch": 1, "at": "q = (1/11, 0, 0)", "equivalent_wavevectors": 6, "frequency_cm-1": 21, "speed_km_per_s": 3.7, "lifetime_ps": 550, "percent_of_heat": 3.1}, {"branch": 1, "at": "q = (2/11, 1/11, 1/11)", "equivalent_wavevectors": 24, "frequency_cm-1": 42, "speed_km_per_s": 3.1, "lifetime_ps": 270, "percent_of_heat": 2.9}], "heat_capacity_weighted_anharmonic_linewidth_percent_of_frequency": 0.5, "cubic_forces_at_classical_thermal_displacements_percent_of_harmonic": 16, "four_phonon_percent_of_heat_carrying_phonons_scattering": 9, "tunnelling_percent_of_conductivity": 0}, "structure": {"cell": {"a": 5.505}, "sites": [["Ga", "4e", 0.2542, 0.2542, 0.2542], ["As", "1a", 0, 0, 0], ["P", "3c", 0, 0.5, 0.5]], "relaxed_in": "r²SCAN", "starting_structure": "an ordered model of a disordered alloy, made by putting other elements into a structure from the Materials Project or the Crystallography Open Database and relaxing it with the learned potential PET-OMat"}, "ground_state": {"method": "r²SCAN", "program": "dft", "energy_above_hull_meV_per_atom": 6, "magnetic_order": "none"}, "notes_on_the_results": {"notes": ["The conductivity would be 11% higher without four-phonon scattering, and 1% lower in the relaxation-time approximation.", "Our own correction for the longest sound waves, which phono3py's mesh samples poorly, gives 11% of the conductivity.", "A separate calculation of its harmonic spectrum, by frozen waves, found no imaginary mode at its own wavevectors."]}, "run_times": {"this_property": ["Drawing of randomly displaced supercells: 1 s on 4 vCPUs (AMD EPYC).", "r²SCAN single point, 48 runs: from 7 s (40 atoms, 9 k-points) to 18 s (40 atoms, 18 k-points) on 16 vCPUs, summing to 8.7 min.", "r²SCAN single point, 34 runs: from 14 s (24 atoms, 9 k-points) to 29 s (32 atoms, 12 k-points) on 4 vCPUs (AMD EPYC), summing to 12 min.", "r²SCAN DFPT permittivity and Born charges with their ground state (8 atoms, 5×5×5 k-mesh, 7×7×7 k-mesh for the density and further k-points of its own for the field's response): 62 s on 4 vCPUs (AMD EPYC).", "phono3py and FourPhonon, phonon Boltzmann transport with three-phonon scattering and randomly sampled four-phonon processes, after a fit of force constants to given forces (8 atoms, 1,331 three-phonon q-points): 66 s on 16 vCPUs (Intel Xeon).", "Together these used 3.5 vCPU-hours."]}}